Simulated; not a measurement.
{"formula": "YN", "space_group": "Fm-3m", "property": "point defect", "of": {"defect": "O on N's site"}, "method": {"name": "r²SCAN supercell at one k-point, searched from several starting structures in PBEsol, relaxed in VASP, given its energies by single points in our DFT code, corrected for its size, and set against HSE06's band edges", "program": "VASP 6.6.1 for the supercells' structures, with our DFT code for their energies, our DFT code for the band edges and the permittivity, and pydefect 0.10.1 for the correction", "known_error": "Twenty donors' levels were 0.15 eV from measured ones on average, but the seven deeper than 0.1 eV were 0.4 off and the worst 1.4; formation energies were 0.5 eV off for Schottky and Frenkel pairs, nearly all in halides, and a like calculation of neutral oxygen vacancies was 0.8 eV off. All those tests but the oxygen vacancies' had VASP's energies for the supercells, and not our DFT code's. The cells weren't relaxed again in our DFT code, which would usually change the energies only slightly."}, "notes": ["Charges from +1 to −1 were calculated, in a supercell of 54 atoms whose images lie 10.4 Å apart. There, at one mean-value k-point, away from Γ, VASP relaxed seven defect structures with PBEsol, and then, with r²SCAN, the best at each charge that the defect held. A relaxation stops, often at its first step in the second functional, once it is predicted to gain under 4 meV more in the first or 8 meV in the second, and that gain is counted. One that runs out of steps may have up to 50 meV left. The size correction (after Kumagai and Oba) uses a static permittivity of 79.", "N₂ and O₂ are taken as no richer than at 1000 K and 1 bar, and all else is at 0 K.", "Only the nearest neighbours are listed, so longer bonds may be left out."], "caution": "Some of these results are doubtful; see the notes after them.", "values": {"host_band_gap_eV": 1.1, "stable_charges": [1, 0], "further_charges_may_be_stable": true, "transition_levels": [{"charges": "+1/0", "above_valence_band_eV": 1.1, "below_conduction_band_eV": 0.0, "kind": "shallow donor"}], "formation_energy_with_fermi_level_at_valence_band_top_eV": {"+1": -1.68, "0": -0.58}, "formation_energy_with_fermi_level_in_mid_gap_eV": -1.13, "growth_for_these_energies": {"favours_the_defect": "most", "chemical_potentials_from_elements_at_0_K_eV": {"O": -6.94, "N": -3.92}, "in_equilibrium_with": ["solid Y₆ON₅ from Alexandria"]}}, "structure": {"cell": {"a": 4.896}, "sites": [["Y", "4a", 0, 0, 0], ["N", "4b", 0.5, 0.5, 0.5]], "relaxed_in": "r²SCAN", "starting_structure": "a measured one from the Crystallography Open Database"}, "ground_state": {"method": "r²SCAN", "program": "our DFT code", "energy_above_hull_meV_per_atom": 0, "magnetic_order": "none"}, "notes_on_the_results": {"notes": ["Its formation energy is below zero at every Fermi level, so either the crystal takes up this defect in bulk, or a competing phase that would limit it isn't listed.", "Aligned by the mean electrostatic potential, HSE06's valence-band top lies 0.49 eV below r²SCAN's, and its conduction-band bottom 0.02 eV above r²SCAN's, whose gap is 0.59 eV with the supercell's settings. Unless it is said below, a deep level stays put while those edges move, so its depth changes by that edge's shift.", "The formation energies and levels are from single points in our DFT code with r²SCAN, at the same k-point, on the structures that VASP relaxed: the perfect cell's and the defect's at a charge of +1. The elements' energies are our DFT code's too, as the chemical potentials are. The structures, the spins, the orbitals that decide which states count and the band masses are VASP's. So are r²SCAN's own gap and band edges above.", "The level (+1/0) is shallow: no deeper state of its electron was found by a search that began in PBEsol, and a hydrogen-like model with a calculated band mass of 0.23 free-electron masses binds it by under 0.01 eV.", "At a charge of +1, it has 6 Y at 2.49 Å, where N had 6 Y at 2.45 Å.", "At a charge of −1 the extra electrons spread widely from each of the search's usual starting structures that settled in PBEsol, whose conduction band lies too low. So three distorted starting structures were relaxed again at a k-point where that band lies 0.46 eV higher. None gave a settled structure with those electrons localised in the gap. A DX centre isn't ruled out.", "The remaining notes are on the crystal's structure and ground state.", "At its size, the gap in r²SCAN is typically 20 to 40% too narrow, by our tests, and can be under half the real one."]}, "run_times": {"this_property": ["Our DFT code, r²SCAN single point, 3 runs: from 4 s (2 atoms, 7×7×7 k-mesh) to 14 s (54 atoms, 1 k-point, charged cell) on 4 vCPUs, summing to 23 s.", "Our DFT code, HSE06 single point (2 atoms, 8×8×8 k-mesh): 4 s on 16 vCPUs (AMD EPYC).", "Our DFT code, r²SCAN single point with band energies (2 atoms, 9×9×9 k-mesh, bands at 4 k-points): 7 s on 4 vCPUs (Intel Xeon).", "Our DFT code, r²SCAN DFPT Γ-point phonons, permittivity and Born charges with their ground state (2 atoms, 9×9×9 k-mesh, 15×15×15 k-mesh for the density and further k-points of its own for the field's response): 22 s on 4 vCPUs (Intel Xeon).", "pydefect, finite-size charge corrections, 6 runs: 2 to 3 s each on 4 vCPUs, summing to 14 s.", "Its runs, timed or not, include those on the perfect crystal, and any on an element, but not those behind its hull of competing phases."]}}